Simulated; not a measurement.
{"formula": "Y2Pd6Si", "space_group": "R-3m", "property": "optical response and colour of a metal", "method": {"name": "r²SCAN", "program": "dft", "known_error": "In our tests on 21 metals, its reflectance near 633 nm missed the measured one by 4 percentage points in the median, but by 19 to 28 in copper, TiN and AuAl₂, and in an earlier test by 38 in VN."}, "notes": ["The spectrum is that of independent particles, without local fields or spin–orbit coupling. The free electrons' damping isn't calculated, but taken as 0.1 eV. The transitions between bands are smeared by 0.1 eV, and their lifetimes, which would smooth peaks and dips, are left out.", "A reflectance is a flat surface's at normal incidence, and the colour is that of its mirror reflection in daylight. They and ε are means over polarisations. The film is free-standing and has that mean ε, and the sunlight is AM1.5G. The sphere is far smaller than the wavelength, and a value for a range is a mean over photon energy.", "The lowest plasmon is taken as the first energy at which ε₁ rises through zero with an ε₂ under 2, or under 5 if that zero is sharp. The strongest peak of energy loss can lie far higher. Over 8 eV ε₁ often grazes zero, so the plasmon can be many eV wide, and another zero could have counted. Its energy hasn't been tested against measurement."], "caution": "The crystal's structure or ground state is in some doubt; see the notes after the results.", "values": {"unscreened_plasma_energy_of_free_electrons_eV": 4.51, "least_unscreened_plasma_energy_over_polarisations_eV": 3.55, "polarisation_of_plasmon_and_onset": "along c", "lowest_plasmon_eV": 10.74, "interband_onset_eV": null, "reflectance_percent": {"450 nm": 52, "550 nm": 57, "633 nm": 54, "650 nm": 53}, "permittivity_at_633_nm": {"ε1": 4.8, "ε2": 22}, "interband_ε2": {"0.5 eV": 62, "0.75 eV": 29, "1 eV": 21, "1.25 eV": 20, "1.5 eV": 15, "2 eV": 22, "3 eV": 13, "5 eV": 6.7}, "colour_CIELAB": {"L*": 80, "a*": -3, "b*": 4, "C*": 5}, "sunlight_absorbed_by_an_opaque_piece_percent": 42, "daylight_through_a_10_nm_film_percent": 21, "width_of_hyperbolic_range_eV": 0.0, "absorption_of_a_small_sphere_in_water_um2_per_um3": {"400 to 700 nm": 16, "700 to 1350 nm": 6.2}, "mean_interband_ε2_from_800_to_2500_nm": 26}, "structure": {"cell": {"a": 5.687, "c": 16.826}, "sites": [["Y", "6c", 0, 0, 0.2711], ["Pd", "18h", 0.1641, 0.8359, 0.5666], ["Si", "3a", 0, 0, 0]], "relaxed_in": "r²SCAN", "starting_structure": "a guess, made by putting other elements into another crystal's structure, and relaxing or resizing it with learned potentials"}, "ground_state": {"method": "r²SCAN", "program": "dft", "energy_above_hull_meV_per_atom": 22, "magnetic_order": "none"}, "notes_on_the_results": {"notes": ["The free electrons' plasma energy is 4.51 eV (3.5 across c and 6.0 along c). The plasmon is given for light polarised along c, where the crystal conducts best. That polarisation's ε₁ first rises through zero at 8.68 eV, but with an ε₂ of 2.4 that is too damped to count as a plasmon. With such a loss a zero counts only if its width is under a fifth of its energy, and this one's width is 2.15 eV. The lowest zero that is sharp, or has little loss, is the plasmon at 10.74 eV.", "Up to 8 eV, the mean ε₂ of the transitions between bands has a local peak of 23 at 2.1 eV. For light polarised along c, the ε₂ of the transitions between bands is already over 1 at 0.3 eV, the lowest energy that is looked at, so no onset is given. A clear window, in which it stays under 1 just above the plasmon, is looked for only where the plasmon lies under 5 eV.", "At 633 nm, by axis, ε is 10 + 23i across c and −5.4 + 18i along c. Depending on the polarisation, it reflects 52% across c and 59% along c, a contrast of 7 points.", "The absorption of a small sphere of it in water has no strong, clear peak between 0.5 and 5 eV, but rises to 71 μm² per μm³ by 5 eV. The sphere's plasmon needs ε₁ near −3.5 and a small ε₂.", "From 1.05 eV to 2.29 eV, ε₁ is negative for one polarisation and positive for another. But to count as hyperbolic it has to be larger in size than ε₂ in both, and no such range is 0.05 eV wide. Within that stretch it comes nearest at 1.55 eV, where ε is 6.2 + 17i across c and −5.7 + 16i along c.", "The remaining notes are on the crystal's structure and ground state.", "Learned potentials relaxed some other structures of this formula and put them higher, and DFT didn't calculate them, so one may still be lower."]}, "run_times": {"this_property": ["r²SCAN single point with independent-particle optics (9 atoms, 432 k-points, 155 bands, k·p interpolation between the k-points): 1.8 min on 4 vCPUs (AMD EPYC)."]}}